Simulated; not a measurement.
{"formula": "C4H8MnN2O6", "space_group": "C2/c", "property": "refractive index and optical absorption", "method": {"name": "r²SCAN+U+rVV10 by independent particles, moved to HSE06's gap, without excitons, local fields, phonons or spin–orbit coupling", "program": "dft", "known_error": "We have no test on magnets, and in our tests on 54 other crystals with direct gaps over 1.2 eV, it missed the refractive index measured below the gap by 3% on average."}, "notes": ["In a magnet one shift for all transitions is crude, and those within an ion's own shell, which colour many such crystals, are missing.", "The onsets share the error of HSE06's gap. We have no test on such salts of divalent manganese, and in our tests on ten ionic halides without moments, to which it gave 4 to 6 eV, HSE06 was 1.1 to 2.6 eV narrower than the measured band gap.", "Coordinates of k are in the reciprocal axes of the conventional cell.", "The remaining notes are on the crystal's structure and ground state.", "In our tests on oxides of divalent Mn or Ni, the gap in r²SCAN with a U was mostly too narrow, by up to 1.8 eV.", "r²SCAN+U+rVV10 can choose the wrong magnetic order, or give one to a crystal that really has none."], "caution": "The crystal's structure or ground state is in some doubt; see the notes after the results.", "structure": {"cell": {"a": 12.72, "b": 8.755, "c": 8.089, "beta": 115}, "sites": [["N", "8f", 0.0704, 0.2085, 0.3978], ["H", "4e", 0, 0.4031, 0.25], ["H", "4e", 0, 0.6897, 0.25], ["H", "8f", 0.076, 0.0917, 0.3972], ["H", "8f", 0.1215, 0.2693, 0.512], ["H", "8f", 0.2476, 0.0671, 0.6738], ["Mn", "4c", 0.25, 0.25, 0], ["C", "4e", 0, 0.279, 0.25], ["C", "4e", 0, 0.8156, 0.25], ["C", "8f", 0.2092, 0.4928, 0.7062], ["O", "8f", 0.09, 0.1176, 0.86], ["O", "8f", 0.1639, 0.4461, 0.0517], ["O", "8f", 0.2078, 0.3513, 0.7343]], "relaxed_in": "r²SCAN+U+rVV10 (U = 1.7 eV on Mn)", "starting_structure": "a measured one from the Crystallography Open Database"}, "values": {"refractive_index_at_long_wavelengths": 1.59, "electronic_permittivity": 2.53, "refractive_index_at_589_nm": 1.61, "refractive_index_at_589_nm_by_polarisation": {"at 20° from a": 1.47, "along b": 1.64, "at 45° from c": 1.71}, "birefringence_at_long_wavelengths": 0.226, "birefringence_at_589_nm": 0.24, "abbe_number": 47, "onset_of_direct_absorption_at_1_per_μm_eV": 4.91, "onset_above_band_gap_eV": 0.09, "onset_of_direct_absorption_at_10_per_μm_eV": 6.76, "direct_absorption_at_589_nm_per_μm": 0, "efficiency_of_an_ideal_solar_cell_0.5_μm_thick_by_direct_absorption_percent": 0.0}, "ground_state": {"method": "r²SCAN+U+rVV10", "program": "dft", "energy_above_hull_meV_per_atom": 125, "magnetic_order": "antiferromagnetic"}, "notes_on_the_results": {"notes": ["Every transition is moved up by 1.21 eV, which makes the least direct gap 4.89 eV, as in HSE06. The band gap in HSE06 is 4.82 eV, and without phonons nothing is absorbed between the two.", "The transition across r²SCAN+U+rVV10's least direct gap, at the zone-boundary point k = (0.5, 0.5, −0.5), is forbidden or nearly so: its Kane energy 2|p|²/m is under 0.01 eV. The first transition at that point whose mean Kane energy is 1 eV or more lies 2.04 eV higher.", "Some polarisation reaches 1 per μm at 4.89 eV, and at 5.42 eV all of them do, a spread of 0.52 eV. The first polarisation lies at 25° from c and the last perpendicular to the bc plane, 63° apart. In between, the strongest absorption falls back to 0.81 per μm, at 5.16 eV.", "Up to 12 eV, the mean ε₂, smoothed, has peaks of 0.31 at 5.6 eV, 3.0 at 7.0 eV and 2.0 at 10.3 eV.", "The remaining notes are on the crystal's structure and ground state.", "Its volume ends 6% smaller than in the measured structure from which it began.", "In rougher runs, whose k-points may differ, another magnetic order has nearly the lowest one's energy, and a gap in r²SCAN+U+rVV10 that is about 0.3 eV narrower."]}, "run_times": {"this_property": ["HSE06 single point with band energies (42 atoms, 18 k-points, bands at 5 k-points, spin-polarised): 71 s on 16 vCPUs (AMD EPYC).", "r²SCAN+U+rVV10 single point with independent-particle optics, 2 runs (42 atoms, 105 k-points, spin-polarised): 2.0 min (1 k-point for the optics, 74 empty bands) and 55 min (110 empty bands) on 16 vCPUs (AMD EPYC).", "Together these used 16 vCPU-hours."]}}